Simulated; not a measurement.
{"formula": "CsKHg2SbAs", "space_group": "P3m1", "property": "relaxed structure and formation energy", "method": {"name": "r²SCAN+rVV10", "program": "our DFT code"}, "notes": ["A learned potential took the relaxation's first steps, and DFT finished it. No distortion of lower symmetry was looked for, except any that an order of spins or orbitals brings, so the crystal may be unstable against one.", "The values with spin–orbit coupling rest on a further run, with no atom moved. All the others leave it out. In our tests on six compounds, our DFT code and VASP differed by 0.01 eV per atom on average in the coupling's effect on the formation energy.", "The hull is built from a list of measured and predicted phases of these elements, in the same method. Most of those were relaxed by a learned potential and then loosely by DFT, which in a few left the potential's cell as it was.", "A label such as Hg1 counts that element's sites, in the structure's order.", "Our list of phases has no other structure of this formula, so none was compared."], "caution": "Some of these results are doubtful; see the notes after them.", "values": {"formation_energy_eV_per_atom": -0.445, "energy_above_hull_meV_per_atom": 22, "cohesive_energy_eV_per_atom": 1.95, "band_gap_eV": 0.0, "states_at_fermi_level_per_eV_per_atom": 0.07, "unenhanced_sommerfeld_coefficient_mJ_per_K2_per_mol_of_atoms": 0.17, "density_g_per_cm3": 6.27, "volume_Å3_per_atom": 33.97, "magnetic_order": "none", "formation_energy_with_spin_orbit_eV_per_atom": -0.467, "band_gap_with_spin_orbit_eV": 0.0, "states_at_fermi_level_with_spin_orbit_per_eV_per_atom": 0.12, "dimensions_of_bonding": 3, "is_polar": true, "nearest_neighbours_Å": {"Hg–As": 2.72, "Hg–Sb": 2.73, "K–Hg": 3.54, "Cs–As": 3.85}, "neighbours": {"Cs": "3 As at 3.85 Å, 3 Hg at 3.89 Å and 3 Sb at 3.99 Å", "K": "6 Hg (3 at 3.54 and 3 at 3.63 Å), 3 As at 3.59 Å and 3 Sb at 3.78 Å", "Hg1": "3 As at 2.72 Å and 3 K at 3.54 Å [HgAs₃ trigonal plane]", "Hg2": "3 Sb at 2.73 Å and 3 K at 3.63 Å", "Sb": "3 Hg at 2.73 Å, 3 K at 3.78 Å and 3 Cs at 3.99 Å", "As": "3 Hg at 2.72 Å, 3 K at 3.59 Å and 3 Cs at 3.85 Å [AsHg₃K₃Cs₃ tricapped trigonal prism]"}, "lowest_mixture_of_other_formulas": [{"formula": "KHgAs", "space_group": "P6_3/mmc", "share_of_atoms": 0.5, "formation_energy_eV_per_atom": -0.45, "structure_is_from": "the Materials Project"}, {"formula": "CsHgSb", "space_group": "P6_3/mmc", "share_of_atoms": 0.5, "formation_energy_eV_per_atom": -0.482, "structure_is_by_analogy": true}], "energy_above_that_mixture_meV_per_atom": 22}, "structure": {"cell": {"a": 4.717, "c": 10.58}, "sites": [["Cs", "1a", 0, 0, 0], ["K", "1a", 0, 0, 0.4773], ["Hg", "1b", "1/3", "2/3", 0.2627], ["Hg", "1c", "2/3", "1/3", 0.7048], ["Sb", "1b", "1/3", "2/3", 0.7248], ["As", "1c", "2/3", "1/3", 0.2566]], "relaxed_in": "r²SCAN+rVV10", "before_relaxation": {"source": "a calculated one from the Open Quantum Materials Database", "space_group": "P3m1", "cell": {"a": 4.8, "c": 11.036}, "sites": [["Cs", "1a", 0, 0, 0], ["K", "1a", 0, 0, 0.48], ["Hg", "1b", "1/3", "2/3", 0.2638], ["Hg", "1c", "2/3", "1/3", 0.7085], ["Sb", "1b", "1/3", "2/3", 0.7274], ["As", "1c", "2/3", "1/3", 0.2548]]}}, "notes_on_the_results": {"notes": ["The states at the Fermi level are averaged over about 0.1 eV. Its bands overlap so little that this average may be what gives it most of them, so they and the Sommerfeld coefficient are only rough.", "Through its 3 As, Hg1 shares corners with 6 Hg (Hg–As–Hg 120°). That count leaves out Cs, K and Sb.", "The formation energy is relative to bcc Cs, bcc K, solid Hg, rhombohedral Sb and grey As.", "No moments survive from a start with parallel spins.", "Any gap is under 0.05 eV, as the valence and conduction bands touch or nearly do. They are at most 0.02 eV apart.", "With spin–orbit coupling it has no gap, as the valence and conduction bands overlap by at least 0.13 eV.", "Its bands, in r²SCAN+rVV10, touch or overlap only slightly, and that functional can close a real gap."], "on_the_method": {"known_error": "On compounds with a large volume per atom in our tests, it missed measured formation enthalpies by 0.06 eV per atom and volumes by 1.7% on average. Its competing phases and elements may have used any of our builds. Put on one zero, their energies agreed within 0.13 meV per atom in nine of ten, but about one magnetic run in fifty ended in another state."}}, "run_times": {"relaxation_and_ground_state": ["The learned potential PET-MAD, first guess at the structure, which DFT may not use (6 atoms): 11 s on 4 vCPUs (AMD EPYC).", "Our DFT code, r²SCAN+rVV10 single point, 5 runs (6 atoms): from 4 s (81 k-points, light settings) to 9 s (256 k-points) on 4 vCPUs (AMD EPYC), summing to 36 s.", "Our DFT code, r²SCAN+rVV10 relaxation (6 atoms, 108 k-points, 6 steps): 21 s on 4 vCPUs (AMD EPYC).", "Our DFT code, r²SCAN+rVV10 single point with band energies, 3 runs (6 atoms, 144 k-points): from 7 s (bands at 19 k-points) to 15 s (bands at 71 k-points) on 4 vCPUs (AMD EPYC), summing to 30 s.", "Our DFT code, r²SCAN+rVV10 single point with band energies (6 atoms, 144 k-points, bands at 452 k-points): 31 s on 16 vCPUs (Intel Xeon).", "Our DFT code, r²SCAN+rVV10 single point with density of states (6 atoms, 108 k-points, 864-point k-mesh for the density of states): 13 s on 4 vCPUs (AMD EPYC).", "Our DFT code, r²SCAN+rVV10+SOC single point with density of states (6 atoms, 108 k-points, 864-point k-mesh for the density of states): 55 s on 16 vCPUs (Intel Xeon).", "Our DFT code, r²SCAN+rVV10+SOC single point with band energies (6 atoms, 108 k-points, bands at 11 k-points): 10 s on 16 vCPUs (Intel Xeon).", "Together these used 33 vCPU-minutes."]}}